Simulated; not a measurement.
{"formula": "PaN", "space_group": "Fm-3m", "property": "surface energy and work function", "of": {"face": "(1 1 0)", "termination": "PaN, with PaN at 1.75 Å beneath it as cut"}, "method": {"name": "r²SCAN on a slab", "program": "dft", "known_error": "In our r²SCAN tests, work functions were 0.2 eV too low on average and up to 0.7 (37 faces of 16 crystals), and five elements' mean surface energies within 21% of measurement; compounds' are untested."}, "notes": ["The slab has no spin, so any moment that Pa would take up at the face is left out.", "The surface stress is rough: in our test on one face of a metal, it went from 0.8 to 1.9 N/m with the mesh and the thickness.", "The cut breaks 34.7 Pa–Pa (3.50 Å) and 23.1 Pa–N (2.47 Å) bonds per nm², for the two new faces together.", "The slab is bare and stoichiometric. A learned potential (PET-OMat) chose its cut and starting positions, from which r²SCAN relaxed it. A reconstruction may have been missed, and no other thickness was tried.", "The values leave out spin–orbit coupling.", "The remaining notes are on the crystal's structure and ground state.", "Few compounds of Pa have been made, so a missing competing phase is likelier than usual.", "DFT can miss strong correlation in the 5f bands of protactinium, so the real states at the Fermi level may be quite different."], "caution": "Some of these results are doubtful; see the notes after them.", "structure": {"cell": {"a": 4.945}, "sites": [["Pa", "4a", 0, 0, 0], ["N", "4b", 0.5, 0.5, 0.5]], "relaxed_in": "r²SCAN", "starting_structure": "a calculated one from the Materials Project", "slab": {"atoms": 18, "thickness_A": 15.7, "surface_cell": {"a": 3.5, "b": 4.95, "gamma": 90.0}}}, "values": {"surface_energy_J_per_m2": 2.38, "work_function_eV": 2.64, "tensile_surface_stress_averaged_over_directions_N_per_m": 2.9, "outer_atoms_move_out_from_slab_middle_A": {"Pa": -0.06, "N": -0.24}}, "ground_state": {"method": "r²SCAN", "program": "dft", "energy_above_hull_meV_per_atom": 0, "magnetic_order": "none"}, "notes_on_the_results": {"notes": ["Those differ slightly, which adds to the error of any difference between the runs, and can by itself fail a check.", "Another cut of this face gives 2.46 J/m²."]}, "run_times": {"this_property": ["The learned potential PET-OMat, first guess at the structure, which DFT may not use (2 atoms): 9 s on 4 vCPUs (AMD EPYC).", "The learned potential PET-OMat, screening and relaxations of candidate slabs, 3 runs (at most 112 atoms): from 18 s (1 face) to 33 s (7 faces) on 16 vCPUs (Intel Xeon), summing to 73 s.", "r²SCAN relaxation in a fixed cell, 2 runs (121 k-points, cell with vacuum): 34 s (10 atoms, 4 steps) and 41 s (12 atoms, 5 steps) on 16 vCPUs (AMD EPYC).", "r²SCAN single point, 4 runs: from 21 s (2 atoms, 5,888 k-points) to 64 s (10 atoms, 256 k-points, cell with vacuum) on 4 vCPUs (AMD EPYC), summing to 2.7 min.", "r²SCAN relaxation in a fixed cell, 3 runs (cell with vacuum, 5 steps): from 21 s (18 atoms, 88 k-points) to 1.8 min (36 atoms, 48 k-points) on 16 vCPUs (AMD EPYC), summing to 2.6 min.", "r²SCAN single point, 3 runs (cell with vacuum): from 19 s (18 atoms, 176 k-points) to 72 s (36 atoms, 88 k-points) on 16 vCPUs (AMD EPYC), summing to 1.9 min.", "r²SCAN single point, 3 runs: from 37 s (2 atoms, 6,688 k-points) to 62 s (4 atoms, 3,344 k-points) on 4 vCPUs (AMD EPYC), summing to 2.5 min.", "Together these used 2.2 vCPU-hours.", "These runs were for 5 cuts of its faces together."]}}